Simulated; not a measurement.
{"formula": "Sc2(SeO3)2(SeO4)", "space_group": "P2_1/c", "property": "point defect", "of": {"defect": "interstitial H"}, "method": {"name": "r²SCAN supercell at one k-point, searched from several starting structures in PBEsol, corrected for its size, and set against HSE06's band edges", "program": "VASP 6.6.1, with our DFT code for the band edges and the permittivity, and pydefect 0.10.1 for the correction", "known_error": "This sort of defect wasn't checked systematically, but donors' levels deeper than 0.1 eV were 0.4 eV from measured ones on average, and anion vacancies' 0.6 eV; formation energies were 0.5 eV off for Schottky and Frenkel pairs, nearly all in halides, and a like calculation of neutral oxygen vacancies was 0.8 eV off."}, "notes": ["Charges from +1 to −1 were calculated, in a supercell of 120 atoms whose images lie 12.7 Å apart. There, at one mean-value k-point, away from Γ, VASP relaxed eleven defect structures with PBEsol, and then, with r²SCAN, the best at each charge that the defect held. A relaxation stops, often at its first step in the second functional, once it is predicted to gain under 4 meV more in the first or 8 meV in the second, and that gain is counted. One that runs out of steps may have up to 50 meV left. The size correction (after Kumagai and Oba) uses a static permittivity of 6.9 to 11.3 by axis.", "Only its likeliest places were calculated, so a lower one may have been missed. Only the nearest neighbours are listed, so longer bonds may be left out. HSE06 often makes so wide a gap too narrow, by a few tenths of an eV or, in the widest, by over 2 eV, so levels may lie further from one edge or both than is given, and one just inside the true gap may be missed. The edges' error also passes into the formation energies of charged states, and of those with a shallow or localised carrier.", "The remaining notes are on the crystal's structure and ground state.", "The gap in r²SCAN is typically 20 to 30% too narrow, by our tests."], "values": {"host_band_gap_eV": 5.67, "stable_charges": [1, -1], "transition_levels": [{"charges": "+1/-1", "above_valence_band_eV": 3.12, "below_conduction_band_eV": 2.55}], "formation_energy_with_fermi_level_at_valence_band_top_eV": {"+1": -1.59, "0": 2.13, "-1": 4.64}, "formation_energy_with_fermi_level_in_mid_gap_eV": 1.24, "growth_for_these_energies": {"chemical_potentials_from_elements_at_0_K_eV": {"H": -1.31}, "in_equilibrium_with": ["solid Sc₂(SeO₃)₃ from the Materials Project", "solid Sc₂(SeO₃)₃·3H₂O from the Materials Project"]}}, "structure": {"cell": {"a": 6.555, "b": 10.881, "c": 12.775, "beta": 104.01}, "sites": [["Sc", "4e", 0.1991, 0.1602, 0.409], ["Sc", "4e", 0.2688, 0.7093, 0.5368], ["Se", "4e", 0.1397, 0.6478, 0.7794], ["Se", "4e", 0.2869, 0.1039, 0.0454], ["Se", "4e", 0.3207, 0.5304, 0.1491], ["O", "4e", 0.0701, 0.1954, 0.0011], ["O", "4e", 0.0808, 0.2208, 0.7714], ["O", "4e", 0.0896, 0.5089, 0.815], ["O", "4e", 0.1236, 0.6305, 0.0864], ["O", "4e", 0.2294, 0.5282, 0.4784], ["O", "4e", 0.2734, 0.725, 0.8833], ["O", "4e", 0.2901, 0.6357, 0.6934], ["O", "4e", 0.3121, 0.0743, 0.5531], ["O", "4e", 0.4124, 0.1808, 0.9611], ["O", "4e", 0.4913, 0.1319, 0.3688]], "relaxed_in": "r²SCAN", "starting_structure": "a measured one from the Crystallography Open Database"}, "ground_state": {"method": "r²SCAN", "program": "our DFT code", "energy_above_hull_meV_per_atom": 0, "magnetic_order": "none"}, "notes_on_the_results": {"notes": ["Aligned by the mean electrostatic potential, HSE06's valence-band top lies 0.61 eV below r²SCAN's, and its conduction-band bottom 0.59 eV above r²SCAN's, whose gap is 4.47 eV with the supercell's settings. Unless it is said below, a deep level stays put while those edges move, so its depth changes by that edge's shift.", "The level (+1/−1) takes more than one electron at once (negative U), and there the charge 0 lies 0.60 eV higher.", "At a charge of +1, it has 1 O at 1.02 Å. At a charge of −1, it has 1 O at 1.04 Å, and one O atom has moved 1.1 Å off its site.", "By these energies the crystal can't form from O₂ at 1000 K and 1 bar (−1.10 eV for O), so the growth that needs the least of that gas is taken, whether or not it is the best. From H₂ gas at 1000 K and 1 bar, whatever else that would form, H⁺ costs −2.19 eV with the Fermi level at the valence-band top.", "In r²SCAN the lowest state at a charge of −1 came from the proton's own structure, and lies 1.37 eV below the best from the other starting structures. From +1 to that state the H stays bonded to O, and one Se–O bond lengthens from 1.65 to 2.73 Å.", "H is bonded at −1 as it is at +1, so it isn't a hydride there, and the two electrons are on the host.", "Steam and hydrogen's other gaseous compounds are counted only as solids at 0 K, so in a crystal that hydrogen reduces easily the true formation energy is higher. With the Fermi level less than 1.59 eV above the valence-band top, or less than 1.02 eV below the conduction-band bottom, its energy is below zero, so it would form until it had pushed the Fermi level back."]}, "run_times": {"this_property": ["Our DFT code, r²SCAN single point (60 atoms, 16 k-points): 17 s on 16 vCPUs (AMD EPYC).", "Our DFT code, HSE06 single point with band energies (60 atoms, 6 k-points, bands at 4 k-points): 6.6 min on 32 vCPUs (AMD EPYC).", "Our DFT code, r²SCAN single point with band energies (60 atoms, 30 k-points, bands at 4 k-points): 25 s on 16 vCPUs (AMD EPYC).", "Our DFT code, r²SCAN DFPT Γ-point phonons, permittivity and Born charges with their ground state (60 atoms, 16 k-points, further k-points of its own for the field's response): 7.9 min on 16 vCPUs (AMD EPYC).", "pydefect, finite-size charge corrections, 12 runs: 2 to 5 s each on 4 vCPUs, summing to 32 s.", "Its runs, timed or not, include those on the perfect crystal, and any on an element, but not those behind its hull of competing phases."]}}